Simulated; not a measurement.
{"formula": "La2Ni4Ga3", "space_group": "Cmce", "property": "orbital make-up of the electronic states", "method": {"name": "r²SCAN, with Löwdin's projections of the states", "program": "our DFT code", "known_error": "In our tests on 61 crystals, our DFT code and VASP agreed within 0.05 eV on a centre and 1 point on a share nine times in ten, but another choice of orbitals often changes a share by 10 to 60% of itself, and typically moves a centre by 0.1 eV, or by 0.3 for an early metal's d and 0.7 for a metal's p."}, "notes": ["Our DFT code projects the states on free atoms' orbitals, made orthogonal by Löwdin's method, and our own script averages over energy, so counts and shares are approximate.", "A shell's centre is the mean energy of the middle 80% of its filled states, over all its element's atoms, and its marks are the means around their 10% and 90% points. Its count includes its share of the bonds, so a formally empty shell has one too.", "Energies are from the Fermi level, and states are counted down to −12 eV, or −17 for La 5d, Ga 4s and Ga 4p. A shell may have gaps between its marks, so its centre is a mean and needn't be a level. Weight in a distant band can pull a mark far out, and the centre too.", "Densities of states are of both spins, and are converged to about 5%, except beside narrow peaks and in dips. Those at the Fermi level are averaged over about 0.1 eV, so beside a steep edge they take in its tail.", "The rest of the states lies in shells that aren't named, such as most elements' outer s, or in no orbital, as between the atoms. Most metals' empty p shells aren't projected on, so their neighbours' counts and shares take in part of that weight.", "The d shell of La is wide enough to take in part of the neighbours' states, so its weight in the filled states and at the Fermi level can be too high.", "The f shell of La is empty in the free atom, so its count is mixed in from other states, and its weight in the filled states and at the Fermi level depends much on the projection."], "structure": {"cell": {"a": 5.624, "b": 15.547, "c": 6.882}, "sites": [["La", "8f", 0, 0.1064, 0.4228], ["Ni", "8e", 0.25, 0.4249, 0.25], ["Ni", "8f", 0, 0.1716, 0.0052], ["Ga", "4a", 0, 0, 0], ["Ga", "8e", 0.25, 0.2654, 0.25]], "relaxed_in": "r²SCAN", "starting_structure": "a calculated one from the Alexandria database"}, "values": {"filled_shells": {"La 5d": {"electrons_per_atom": 2.4, "centre_eV": -2.81, "lower_mark_eV": -6.7, "upper_mark_eV": -0.5}, "La 4f": {"electrons_per_atom": 0.2, "centre_eV": -1.81, "lower_mark_eV": -3.8, "upper_mark_eV": -0.3}, "Ni 3d": {"electrons_per_atom": 8.9, "centre_eV": -2.0, "lower_mark_eV": -3.1, "upper_mark_eV": -1.1}, "Ga 4s": {"electrons_per_atom": 1.2, "centre_eV": -6.75, "lower_mark_eV": -8.6, "upper_mark_eV": -2.8}, "Ga 4p": {"electrons_per_atom": 2.3, "centre_eV": -2.92, "lower_mark_eV": -6.4, "upper_mark_eV": -0.6}}, "states_at_the_fermi_level_per_eV_per_atom": 0.71, "mean_states_per_eV_per_atom_in_ranges_from_the_fermi_level": {"−1.5 to 0 eV": 0.86, "−0.3 to 0 eV": 0.6, "0 to 0.3 eV": 0.63, "0 to 1.5 eV": 0.53}, "shares_at_the_fermi_level_percent": {"Ni 3d": 40, "Ga 4p": 24, "La 5d": 22, "La 4f": 3, "Ga 4s": 2, "the rest": 9}, "states_at_the_fermi_level_per_eV_per_atom_of_its_element": {"La 5d": 0.7, "La 4f": 0.094, "Ni 3d": 0.64, "Ga 4s": 0.049, "Ga 4p": 0.51}}, "ground_state": {"method": "r²SCAN", "program": "our DFT code", "energy_above_hull_meV_per_atom": 78, "magnetic_order": "none"}, "notes_on_the_results": {"notes": ["Within 1.5 eV of the Fermi level the density of states, per eV and atom and averaged over about 0.1 eV, is highest (2.98) at the lower end of that range. Within 1.5 eV of the Fermi level it is lowest (0.39) at +0.55 eV."]}, "run_times": {"this_property": ["Our DFT code, r²SCAN single point with density of states (18 atoms, 245 k-points, 1,690-point k-mesh for the density of states): 2.9 min on 16 vCPUs (Intel Xeon)."]}}